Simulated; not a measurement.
{"material": "amorphous SiO₂/largely crystalline HfO₂ with an oxide layer of 50% Sm and 50% Sr", "family": "dipole layers between amorphous silica and largely crystalline hafnia", "design": {"dopant": "Sm", "codopant": "Sr", "share": 50}, "added_cations_1e14_per_cm2": {"Sm": 3.63, "Sr": 3.63}, "method": "Learned potentials made this structure. NEP89 quenched the two films, and PET-MAD relaxed them, and then, with every mass set to 25 u, melted the middle of the stack at 5000 K, held it at 3200 K for 4.5 ps, cooled it to 1400 K in 9 ps and then to 100 K, and relaxed it. r²SCAN in our DFT code at 500 eV (PAW, Γ point, dipole correction) then relaxed it for up to 12 steps, towards 0.12 eV/Å. Atoms tagged 0 stayed where the potentials put them, and those tagged 2 moved as one body. The undoped stacks' and crystalline oxides' values were calculated beforehand in our DFT code, with the same PAW files. A threshold shift is the vacuum step of a blank, which is the same stack with a layer of HfO₂, less this stack's. The learned potential is poor for open 4f shells, so it melted Y in place of Sm, and only the DFT relaxation tells the two apart. There Sm is trivalent, with its 4f electrons held in the core, so their levels are left out of the gap.", "check_against_measurements": "This method missed its check: for six elements, differences between mean shifts were 0.32 V off, where 0.25 was allowed and predicting no change gives 0.44. That supports a large change's direction, and not its size. The other quantities are unchecked. No measured shift was compared for Sm. Measured with Sr alone, in other stacks: the most negative of five caps of unknown dose (Kirsch et al., Applied Physics Letters, 2008), whose shifts were 0.25 to 0.6 V in size (Sivasubramani et al., VLSI Symposium 2007).", "limits": "There is no silicon channel, gate metal or fixed charge, and the layer was put at the interface by hand. The potentials have no explicit long-range electrostatics. PET-MAD's energies favour large dipoles more than r²SCAN's do, so it probably exaggerates differences between layers. The slab's free faces can set its gap. The melt's height is fixed by an assumed volume for each oxide, which the added thickness mostly repeats.", "note": "This is one small glass. Its step scatters from glass to glass by 0.6 to 1.2 V, depending on the layer, so only the mean of many is a prediction. A state's shares are as our DFT code divides it among the atoms, and another division would give other shares.", "caution": "Some of these results are doubtful; see the notes after them.", "zero_of_the_shifts": "The blank only adds HfO₂ to HfO₂, which should shift nothing, yet its vacuum step lies 0.26 ± 0.05 V from that of the stack with no layer, for an unknown cause. So the zero of these shifts is unsure by about that much, and those from the blank were mostly more negative than the measured ones.", "threshold_shift_of_all_cells_V": {"mean": -0.923, "standard_error": 0.067, "cells": 128, "mean_from_the_stack_with_no_layer": -0.659}, "r2SCAN": {"vacuum_step_hafnia_less_silica_eV": -0.552, "slab_gap_eV": 3.91, "highest_filled_state_shares": {"O": 0.94, "Si": 0.04, "Hf": 0.0, "Sr": 0.01, "Sm": 0.0}, "lowest_empty_state_shares": {"O": 0.4, "Si": 0.0, "Hf": 0.58, "Sr": 0.01, "Sm": 0.01}, "threshold_shift_V": -1.007, "largest_force_left_eV_per_angstrom": 0.115, "dopants": {"Sm": {"effective_coordination_number": 5.64, "oxygen_bond_angstrom": 2.329, "share_of_its_oxygens_on_Si": 0.41, "share_of_its_oxygens_on_Hf": 0.73}, "Sr": {"effective_coordination_number": 4.7, "oxygen_bond_angstrom": 2.529, "share_of_its_oxygens_on_Si": 0.47, "share_of_its_oxygens_on_Hf": 0.68}}, "Si_O_Si_bridges": 41, "oxygens_on_one_Si": 14, "O_O_bonds": 0}, "structure_from_the_learned_potentials": {"cell_angstrom": [10.5, 10.5, 29.0], "elements": "O O Si O O O O Si Si O O Si O O O Si O O Si Si Si O O Si O O O Si O O Si Si O O O O O Si Si O O O Si Si O O Si O O Si O O O O O O O O O Si O Si Si O O O O Si Si O O Si O Hf O Hf O Hf Hf O O Hf Hf O O O O Hf O O O O O O O Hf O Hf O Hf O Hf O O Hf O O Hf O O O Hf O Hf O O O O O Hf O O O Hf O O O O Hf Hf O Hf Hf Hf O O O Hf O O O O O Hf Sr O O O Sr O O O Sm O Sm O Sr Sm O Sm O Sr", "tags": "011101000101001110010010000011001100010010101110111010100001101011110111112211121121222211222112111112122111222222221111121112121221121222211222111111111111111111", "positions_angstrom": [[2.293, 9.936, 7.125], [7.176, 0.379, 10.464], [7.962, 0.423, 14.516], [2.739, 5.457, 10.648], [10.026, 10.475, 7.33], [8.472, 8.723, 11.084], [7.614, 9.796, 6.021], [3.198, 8.731, 6.53], [0.568, 2.601, 8.598], [1.415, 1.266, 11.45], [9.346, 1.275, 5.233], [4.191, 1.75, 11.277], [1.461, 1.271, 8.606], [9.196, 4.045, 5.365], [5.531, 2.551, 11.717], [6.633, 6.045, 9.698], [6.82, 0.11, 15.651], [6.15, 9.936, 8.177], [1.002, 10.329, 8.024], [6.836, 3.219, 14.33], [3.392, 6.002, 7.407], [3.493, 7.612, 7.683], [5.452, 2.404, 14.63], [0.441, 7.893, 5.73], [5.853, 1.203, 6.215], [0.282, 7.858, 7.372], [1.754, 5.787, 7.473], [6.083, 5.442, 6.672], [8.224, 6.259, 10.062], [4.61, 0.492, 10.273], [0.398, 6.431, 8.182], [9.341, 2.633, 6.154], [6.153, 4.655, 10.374], [3.455, 2.894, 10.376], [2.081, 8.043, 5.458], [0.166, 2.857, 7.056], [4.703, 9.292, 6.049], [2.92, 4.196, 9.629], [6.062, 10.117, 6.56], [10.09, 9.16, 5.149], [4.723, 5.036, 12.601], [6.029, 2.026, 8.676], [1.373, 6.223, 11.15], [9.2, 10.286, 5.925], [0.547, 9.862, 9.578], [1.402, 3.853, 9.152], [0.265, 0.748, 10.503], [9.614, 5.577, 7.586], [9.56, 0.478, 11.633], [5.831, 4.143, 11.895], [9.99, 2.053, 9.697], [6.267, 6.156, 8.115], [4.029, 10.102, 15.023], [4.55, 5.86, 6.206], [7.003, 4.041, 15.716], [10.116, 6.56, 5.218], [7.469, 5.895, 5.899], [5.995, 3.833, 6.676], [8.076, 2.392, 7.134], [5.996, 0.553, 9.386], [8.481, 1.929, 17.429], [9.087, 5.544, 6.01], [8.148, 10.218, 11.559], [3.85, 4.76, 8.376], [1.898, 7.435, 12.128], [8.177, 6.81, 12.794], [6.207, 7.274, 10.762], [7.815, 7.266, 11.332], [6.465, 2.39, 7.158], [7.555, 10.218, 13.094], [0.542, 6.6, 9.784], [0.37, 4.875, 16.272], [6.494, 4.561, 20.272], [10.237, 1.468, 16.463], [4.677, 0.487, 21.842], [8.169, 1.748, 23.42], [2.576, 3.374, 13.849], [10.084, 8.513, 18.526], [3.409, 1.799, 14.596], [6.415, 2.9, 23.849], [3.244, 6.858, 19.77], [2.879, 6.583, 16.858], [9.915, 4.334, 22.318], [1.068, 2.112, 17.965], [4.676, 5.736, 21.836], [9.922, 0.458, 23.795], [1.166, 0.492, 21.837], [4.671, 6.996, 23.418], [1.251, 7.447, 17.945], [5.983, 6.926, 19.466], [9.925, 8.149, 23.847], [8.172, 8.464, 22.034], [4.674, 8.463, 22.029], [0.251, 10.304, 17.756], [1.645, 5.525, 15.477], [4.67, 1.749, 23.42], [3.768, 2.305, 16.743], [4.675, 5.358, 19.709], [10.009, 7.083, 19.987], [5.387, 9.178, 16.146], [6.096, 2.235, 19.083], [1.167, 1.749, 23.419], [8.053, 4.974, 18.293], [1.166, 3.216, 22.028], [1.168, 7.0, 23.414], [3.145, 9.727, 20.09], [10.436, 3.414, 15.77], [1.031, 5.818, 19.723], [6.426, 0.458, 23.792], [4.669, 3.21, 22.026], [2.919, 5.707, 23.78], [9.922, 9.586, 22.321], [8.165, 5.742, 21.837], [2.918, 4.33, 22.315], [8.167, 3.215, 22.03], [1.161, 5.74, 21.834], [3.039, 1.698, 19.456], [1.147, 4.817, 17.806], [8.321, 7.682, 18.162], [2.7, 3.219, 18.157], [6.008, 9.67, 20.207], [2.919, 8.146, 23.846], [2.81, 4.345, 20.066], [4.885, 0.854, 19.763], [9.944, 4.607, 20.184], [6.42, 5.707, 23.794], [3.503, 7.132, 15.074], [6.419, 8.148, 23.851], [4.529, 8.413, 19.472], [6.425, 9.582, 22.323], [8.177, 0.491, 21.839], [0.824, 0.834, 19.729], [8.028, 6.275, 19.723], [6.418, 4.333, 22.32], [10.184, 9.673, 20.157], [9.917, 2.9, 23.847], [2.919, 0.457, 23.788], [8.171, 6.996, 23.422], [2.918, 2.898, 23.846], [9.727, 5.987, 15.97], [9.935, 1.936, 20.186], [1.172, 8.466, 22.024], [9.916, 5.708, 23.79], [2.922, 9.582, 22.321], [0.34, 2.711, 13.026], [1.578, 1.154, 15.301], [3.692, 1.046, 12.654], [9.425, 0.102, 15.1], [10.199, 7.133, 13.735], [8.022, 2.057, 14.295], [3.978, 5.052, 17.748], [0.704, 5.262, 12.292], [7.617, 6.044, 16.435], [6.48, 7.687, 15.706], [8.278, 2.998, 19.418], [5.09, 10.474, 17.865], [3.585, 9.129, 12.756], [6.245, 1.964, 16.874], [4.047, 8.192, 17.493], [2.911, 5.469, 13.527], [7.077, 4.07, 12.976], [2.62, 10.393, 17.125]]}, "structure_after_r2SCAN": {"cell_angstrom": [10.5, 10.5, 29.0], "elements": "O O Si O O O O Si Si O O Si O O O Si O O Si Si Si O O Si O O O Si O O Si Si O O O O O Si Si O O O Si Si O O Si O O Si O O O O O O O O O Si O Si Si O O O O Si Si O O Si O Hf O Hf O Hf Hf O O Hf Hf O O O O Hf O O O O O O O Hf O Hf O Hf O Hf O O Hf O O Hf O O O Hf O Hf O O O O O Hf O O O Hf O O O O Hf Hf O Hf Hf Hf O O O Hf O O O O O Hf Sr O O O Sr O O O Sm O Sm O Sr Sm O Sm O Sr", "tags": "011101000101001110010010000011001100010010101110111010100001101011110111112211121121222211222112111112122111222222221111121112121221121222211222111111111111111111", "positions_angstrom": [[2.293, 9.936, 7.125], [7.101, 0.236, 10.418], [7.908, -0.066, 14.332], [2.777, 5.424, 10.66], [10.026, 10.475, 7.33], [8.528, 8.543, 10.905], [7.614, 9.796, 6.021], [3.198, 8.731, 6.53], [0.568, 2.601, 8.598], [1.27, 1.392, 11.397], [9.346, 1.275, 5.233], [4.099, 1.645, 11.053], [1.461, 1.271, 8.606], [9.196, 4.045, 5.365], [5.512, 2.331, 11.422], [6.692, 5.922, 9.672], [6.732, -0.381, 15.396], [6.15, 9.936, 8.177], [1.002, 10.329, 8.024], [6.893, 2.786, 13.991], [3.392, 6.002, 7.407], [3.493, 7.612, 7.683], [5.459, 2.039, 14.187], [0.441, 7.893, 5.73], [5.853, 1.203, 6.215], [0.282, 7.858, 7.372], [1.754, 5.787, 7.473], [6.083, 5.442, 6.672], [8.28, 6.067, 10.068], [4.503, 0.384, 10.045], [0.398, 6.431, 8.182], [9.341, 2.633, 6.154], [6.224, 4.472, 10.182], [3.396, 2.838, 10.228], [2.081, 8.043, 5.458], [0.166, 2.857, 7.056], [4.703, 9.292, 6.049], [2.889, 4.194, 9.591], [6.062, 10.117, 6.56], [10.09, 9.16, 5.149], [5.055, 4.792, 12.538], [6.029, 2.026, 8.676], [1.441, 6.321, 11.106], [9.2, 10.286, 5.925], [0.55, 9.857, 9.565], [1.349, 3.886, 9.159], [0.187, 0.741, 10.476], [9.614, 5.577, 7.586], [9.479, 0.345, 11.535], [5.995, 3.856, 11.675], [9.929, 2.031, 9.623], [6.267, 6.156, 8.115], [3.957, 9.911, 14.597], [4.55, 5.86, 6.206], [6.991, 3.712, 15.294], [10.116, 6.56, 5.218], [7.469, 5.895, 5.899], [5.995, 3.833, 6.676], [8.076, 2.392, 7.134], [5.968, 0.544, 9.341], [8.418, 1.602, 17.019], [9.087, 5.544, 6.01], [8.126, 10.014, 11.407], [3.85, 4.76, 8.376], [2.071, 7.556, 11.944], [8.341, 6.719, 12.794], [6.276, 7.1, 10.795], [7.914, 7.098, 11.326], [6.465, 2.39, 7.158], [7.433, 9.857, 12.877], [0.584, 6.644, 9.756], [0.402, 4.73, 15.871], [6.462, 4.341, 19.805], [10.151, 1.251, 16.021], [4.606, 0.28, 21.385], [8.098, 1.542, 22.964], [2.597, 3.253, 13.503], [9.943, 8.352, 18.063], [3.276, 1.602, 14.244], [6.344, 2.693, 23.393], [3.132, 6.557, 19.171], [2.82, 6.375, 16.684], [9.844, 4.128, 21.862], [0.917, 1.959, 17.507], [4.605, 5.53, 21.38], [9.851, 0.252, 23.338], [1.094, 0.285, 21.381], [4.6, 6.79, 22.962], [1.145, 7.336, 17.497], [5.898, 6.678, 19.056], [9.854, 7.943, 23.391], [8.101, 8.258, 21.578], [4.603, 8.257, 21.573], [0.181, 10.133, 17.326], [1.789, 5.267, 15.206], [4.599, 1.542, 22.964], [3.627, 2.058, 16.312], [4.624, 5.061, 19.252], [9.889, 6.904, 19.5], [5.161, 8.734, 15.66], [5.897, 2.04, 18.686], [1.096, 1.543, 22.963], [8.023, 4.797, 17.765], [1.095, 3.009, 21.572], [1.097, 6.793, 22.958], [3.056, 9.465, 19.689], [10.366, 3.297, 15.366], [0.914, 5.66, 19.312], [6.354, 0.252, 23.336], [4.598, 3.004, 21.57], [2.847, 5.5, 23.324], [9.851, 9.38, 21.865], [8.094, 5.536, 21.381], [2.846, 4.123, 21.859], [8.095, 3.008, 21.574], [1.089, 5.533, 21.378], [2.862, 1.431, 19.009], [1.094, 4.659, 17.44], [8.198, 7.5, 17.666], [2.591, 2.992, 17.745], [5.951, 9.468, 19.767], [2.848, 7.94, 23.39], [2.783, 4.076, 19.647], [4.728, 0.623, 19.322], [9.865, 4.427, 19.734], [6.349, 5.5, 23.337], [3.511, 7.104, 14.931], [6.348, 7.942, 23.395], [4.501, 8.18, 19.133], [6.354, 9.375, 21.867], [8.106, 0.285, 21.383], [0.731, 0.639, 19.283], [7.939, 6.061, 19.211], [6.347, 4.127, 21.864], [10.086, 9.478, 19.706], [9.846, 2.694, 23.391], [2.848, 0.251, 23.332], [8.1, 6.79, 22.966], [2.847, 2.692, 23.389], [9.867, 5.923, 15.522], [9.914, 1.769, 19.834], [1.1, 8.26, 21.568], [9.844, 5.501, 23.334], [2.851, 9.376, 21.864], [0.226, 2.997, 12.767], [1.438, 0.948, 14.886], [3.59, 0.861, 12.342], [9.374, -0.494, 14.837], [10.373, 7.535, 13.656], [8.053, 1.586, 14.182], [3.953, 4.74, 17.328], [0.73, 5.441, 12.253], [7.643, 5.809, 15.746], [6.299, 7.364, 15.029], [8.196, 2.778, 18.966], [4.908, 10.236, 17.484], [4.0, 9.031, 12.227], [6.114, 1.575, 16.472], [4.047, 7.941, 17.192], [3.12, 5.398, 13.315], [7.329, 3.537, 12.605], [2.522, 10.107, 16.699]]}, "notes_on_the_results": {"known_limit": "Where our DFT code holds a lanthanide's 4f shell in the core, it uses pslibrary's PAW files with an added f projector. That projector was set by agreement with VASP, so a repeat in VASP isn't wholly independent. "}, "run_times": ["melt and quench of 2 cells with the learned potential PET-MAD, 64 runs (162 atoms): 2,085 to 5,682 s each on 4 vCPUs (AMD EPYC, Intel Xeon).", "r²SCAN relaxation in our DFT code, 128 runs (162 atoms): 158 to 825 s each on 16 vCPUs (AMD EPYC, Intel Xeon).", "HSE06 single point in our DFT code, 4 runs (162 atoms): 717 to 1,024 s each on 16 vCPUs (Intel Xeon)."]}